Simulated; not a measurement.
{"property": "adsorption energy", "adsorbate": "Hacac", "adsorbate_name": "acetylacetone (enol)", "adsorbate_formula": "C5H8O2", "surface": "bare anatase TiO₂(001)", "series": ["Adsorption of Hacac on bare TiO₂ and SrTiO₃, changing the form and face", "Adsorption of Hacac on anatase TiO₂(001), changing how the surface is ended"], "definition": "The energy of the slab with one adsorbate, less those of the relaxed clean slab and the free adsorbate, so that a negative one means binding. It has no zero-point, thermal or spin–orbit term.", "method": "Plane-wave PAW DFT, with a dipole correction and Gaussian smearing of 0.01 eV, extrapolated to none. r²SCAN+rVV10 relaxed the slabs at a cutoff of 570 eV with a shifted 2×2 mesh. rev-vdW-DF2, RPBE-D3, HSE06-D3 and ωB97M-V are self-consistent single points on those structures, at 510 eV (570 for ωB97M-V). D3 is the dftd3 library's, with zero damping for RPBE and Becke–Johnson damping for HSE06. The free adsorbate is in a box, at Γ, relaxed from a conformer that the learned potential OrbMol chose. The DFT code's cutoffs are the middle of a smooth edge, and its single points have its search for lower electronic states. The slab's runs have no spin, and that with the adsorbate was tested for a magnetic state.", "slab": "The slab was cut from the bulk crystal, with 4 trilayers, of which the lowest 2 are held. Its back is bare and relaxed. Its cell has 72 O and 36 Ti, and one adsorbate on one side, which is 0.78 per nm².", "search": "The learned potential PET-MAD with D3 and another learned potential proposed poses from 240 starts and 48 further moves. DFT took a few steps in 13 trials, and went on to relax 4. The search was for the whole molecule, and didn't look for its reactions, whose products may lie much lower. Starts were put in contact, so a barrier may lie between the gas and a structure here.", "known_errors": "Against 25 measured energies of small molecules on bare MgO, TiO₂ and ZnO, r²SCAN+rVV10 passed our check. It missed them by 0.12 eV on average (20% of their mean), always binding too strongly, and changes between like cases by 0.08 eV (23%). The other methods' errors in the energies were 9% in rev-vdW-DF2, 17% in RPBE-D3, 24% in HSE06-D3 and 19% in ωB97M-V. In 76 adsorptions of molecules on silicon and, less often, its oxide and nitride, mostly weak ones, the mean differences from our values corrected to CCSD(T) were 8% (0.05 eV) for r²SCAN+rVV10, 10% for rev-vdW-DF2, 12% for ωB97M-V, 15% for RPBE-D3 and 17% for HSE06-D3. In 70 random cases, two searches that were at least as thorough as this one differed by over 0.05 eV in five (by up to 1.2 eV, or about 50%), and in a sixth only one of them found a minimum with the molecule whole. So a lower structure is missed in a few per cent or more. In 25 cases, 1.3 to 2 times the area moved the energy by 0.02 eV on average (1%), and 0.19 at most. In 27 cases on nine crystalline faces, a slab half as thick again moved it by 0.01 eV on average (1%) and 0.08 at most, but on rutile TiO₂(110) the thickness moved it by up to 0.3 eV (12%).", "notes": ["This slab is the plain cut, which leaves out any reconstruction of the real clean face. An adsorbate can open its strained Ti–O–Ti bridges.", "The energies here count from a higher, metastable form."], "adsorption_energy_eV": {"r²SCAN+rVV10": -2.36, "rev-vdW-DF2": -1.97, "RPBE-D3": -1.63, "HSE06-D3": -2.55, "ωB97M-V": -2.47}, "agreement": "The 5 functionals agree on the sign. They span 0.92 eV, or 39% of r²SCAN+rVV10's value.", "lower_product_from_another_start": {"about": "So in r²SCAN+rVV10 the whole adsorbate is at best metastable. The barrier to this wasn't calculated and may be high, and other products may lie lower.", "binding": "It is split into C5H7O2 (bonded to the surface's O and Ti) and H (bonded to the surface's O). Within the adsorbate 1 O–H bond opened. Within the slab 2 Ti–O bonds opened.", "energy_from_the_same_zero_eV": {"r²SCAN+rVV10": -3.17, "rev-vdW-DF2": -2.72, "RPBE-D3": -2.33, "HSE06-D3": -3.49, "ωB97M-V": -3.2}}, "in_r²SCAN+rVV10": {"geometry": {"about": "A bond here is a distance within 0.4 Å of the sum of two covalent radii, or 0.3 Å with H.", "binding": "2 of its O are each bonded to 1 Ti of the surface; 1 of its C is bonded to 1 O of the surface. Within the slab 1 Ti–O bond opened.", "bonds_to_the_surface": {"adsorbate O (which had bonds to 1 C) to surface Ti (which had bonds to 5 O)": {"ang": [1.86], "bond_index_ICOBI": [0.85]}, "adsorbate C (which had bonds to 2 C and 1 O) to surface O (which had bonds to 2 Ti)": {"ang": [1.41], "bond_index_ICOBI": [0.91]}, "adsorbate O (which had bonds to 1 C and 1 H) to surface Ti (which had bonds to 5 O)": {"ang": [2.27], "bond_index_ICOBI": [0.26]}}, "height_of_its_lowest_O_over_the_outermost_O_ang": 1.06, "its_most_changed_bonds_free_and_adsorbed_ang": {"C–O": [[1.254, 1.406], [1.312, 1.385]], "C–C": [[1.426, 1.511], [1.376, 1.336], [1.501, 1.524], [1.486, 1.484]], "O–H": [[1.036, 0.989]]}, "largest_move_in_the_slab_but_for_H_ang": {"O": 1.08}, "shortest_distance_to_its_periodic_images_ang": 4.69}, "parts_of_the_energy_eV": {"straining_the_slab": 1.58, "straining_the_adsorbate": 2.28, "between_its_periodic_images_without_the_slab": 0.0, "joining_the_two_in_those_shapes": -6.22}, "rVV10's_term_within_the_whole_eV": -0.42, "bader_charges_e": {"net_on_the_adsorbate's_atoms": 0.06, "at_its_closest_bonds_before_and_after": {"adsorbate O (which had bonds to 1 C)": [-1.2, -1.17], "adsorbate C (which had bonds to 2 C and 1 O)": [0.91, 1.09], "surface O (which had bonds to 2 Ti)": [-1.1, -1.15], "adsorbate O (which had bonds to 1 C and 1 H)": [-1.2, -1.21]}}, "dipole_of_the_free_adsorbate_debye": 3.12, "shift_of_the_vacuum_level_on_adsorption_eV": -0.37, "other_relaxed_structures": [{"binding": "2 of its O are each bonded to 1 Ti of the surface; 1 of its C is bonded to 1 O of the surface. It donates 1 hydrogen bond. Within the slab 1 Ti–O bond opened.", "closest_bonds": ["adsorbate O (which had bonds to 1 C) to surface Ti (which had bonds to 5 O), 1.80 Å", "adsorbate C (which had bonds to 2 C and 1 O) to surface O (which had bonds to 2 Ti), 1.41 Å"], "energy_from_the_same_zero_eV": -2.31}], "structure": {"about": "In Å, from the slab's nearest atom, with z along the outward normal.", "cell_ang": [[11.325, 0.0, 0.0], [0.0, 11.325, 0.0], [0.0, 0.0, 29.0]], "adsorbate": ["C 0.94 -0.89 1.98", "C -0.21 -0.99 0.99", "O -0.18 -2.26 0.41", "C -1.55 -0.71 1.65", "C -2.68 -1.42 1.56", "C -3.97 -1.08 2.21", "O -2.75 -2.61 0.86", "H 1.88 -1.03 1.43", "H 0.84 -1.67 2.74", "H 0.95 0.09 2.45", "H -1.57 0.19 2.25", "H -4.24 -1.86 2.92", "H -3.91 -0.13 2.72", "H -4.76 -1.03 1.45", "H -1.81 -2.83 0.64"], "nearest_atoms_of_the_slab": ["O 0.00 0.00 0.00", "Ti 0.06 -3.18 -1.19", "Ti -3.70 -2.97 -1.18", "O -1.80 -2.83 -1.66", "O -3.75 -0.72 -0.87", "O -3.72 -4.68 -0.78", "O 0.04 -4.87 -0.67", "O 3.80 -0.79 -0.75", "O 1.89 -2.74 -1.61", "Ti 0.03 1.30 -1.22", "Ti -3.74 0.94 -1.34", "O -5.60 -2.74 -1.59", "O 0.05 -3.00 -3.20", "O 1.92 1.14 -1.66", "O -1.84 1.18 -1.68", "Ti 3.82 -2.94 -1.29", "Ti 3.81 0.87 -1.31"]}}, "orbital_levels_from_the_vacuum_eV": {"about": "A thin slab's edges differ from a thick crystal's, and may be those of either face. An empty level within 1.2 eV of the vacuum is left out.", "r²SCAN+rVV10": {"clean_slab_over_the_whole_zone": {"highest_filled": -6.82, "lowest_empty": -4.43}, "free_adsorbate": {"highest_filled": -6.14, "lowest_empty": -2.11}, "clean_slab_on_the_mesh": {"highest_filled": -6.86, "lowest_empty": -4.22}, "with_the_adsorbate_on_the_mesh": {"highest_filled": -5.97, "lowest_empty": -3.87, "shares_of_those_on_the_adsorbate": [0.84, 0.0]}}, "HSE06": {"clean_slab_over_the_whole_zone": {"highest_filled": -7.5, "lowest_empty": -3.97}, "free_adsorbate": {"highest_filled": -6.67, "lowest_empty": -1.78}, "clean_slab_on_the_mesh": {"highest_filled": -7.55, "lowest_empty": -3.75}, "with_the_adsorbate_on_the_mesh": {"highest_filled": -6.52, "lowest_empty": -3.46, "shares_of_those_on_the_adsorbate": [0.87, 0.0]}}}, "runs_below": "They are those on the slab with its adsorbate, and any that ran out of memory. The references' had like inputs, and are left out with their warnings. The first steps were stopped after six on purpose, which the DFT code can call a failure.", "run_times": ["relaxations with a learned potential, and not DFT (123 atoms): 45 s on one shared H100.", "search for poses with the learned potential PET-MAD-S 1.6.0 and D3 (123 atoms): 1,309 s on 16 vCPUs (Intel Xeon).", "r²SCAN+rVV10 first steps from several poses in the DFT code, 4 runs (123 atoms): 590 to 1,185 s each on 8 vCPUs (AMD EPYC).", "r²SCAN+rVV10 relaxation, 4 runs (123 atoms): 373 to 984 s each on 8 vCPUs (AMD EPYC, Intel Xeon).", "r²SCAN+rVV10 single point, 3 runs (123 atoms): 596 to 966 s each on 16 vCPUs (AMD EPYC, Intel Xeon).", "rev-vdW-DF2 and RPBE single points, 2 runs (123 atoms): 201 to 247 s each on 8 vCPUs (Intel Xeon).", "HSE06 single point, 2 runs (123 atoms): 711 to 2,517 s each on 16 vCPUs (AMD EPYC, Intel Xeon).", "run in the DFT code that needed more memory, 2 runs: 2,125 to 3,266 s each on 16 vCPUs (AMD EPYC, Intel Xeon).", "ωB97M-V single point, 2 runs (123 atoms): 2,007 to 4,038 s each on 32 vCPUs (AMD EPYC, Intel Xeon)."]}